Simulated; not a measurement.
{"formula": "Sr2Hf3O8", "space_group": "C2/m", "property": "surface energy and band edges", "of": {"face": "(1 1 0)", "termination": "O, with O at 0.44 Å and Sr at 0.66 Å beneath it as cut"}, "method": {"name": "r²SCAN on a slab, with HSE06 for the band edges that are marked so", "program": "dft", "known_error": "In our tests on ten faces, ionisation energies were on average 0.4 eV off in HSE06 and 0.8 in r²SCAN, and up to 1.1 and 1.7 too low (MgO), and seven faces' affinities 0.3 and 0.4 eV off on average, and up to 0.9 and 1.2; the surface energy is untested."}, "notes": ["The band edges are the crystal's own, and leave out the face's states in the gap.", "The cut breaks 5.7 Hf–O (2.04 Å) and 5.7 Sr–O (2.46 Å) bonds per nm², for the two new faces together.", "The slab is bare and stoichiometric. A learned potential (PET-OMat) chose its cut and starting positions, from which r²SCAN relaxed it, with its middle held. A reconstruction may have been missed.", "The values leave out spin–orbit coupling.", "The remaining notes are on the crystal's structure and ground state.", "The gap in r²SCAN is typically 20 to 30% too narrow, by our tests."], "caution": "Some of these results are doubtful; see the notes after them.", "values": {"surface_energy_J_per_m2": 1.14, "ionisation_energy_eV": 6.14, "electron_affinity_eV": 1.29, "ionisation_energy_hse06_eV": 6.88, "electron_affinity_hse06_eV": 0.93, "gap_at_face_eV": 4.24, "filled_surface_states_above_valence_top_eV": 0.42, "empty_surface_states_below_conduction_bottom_eV": 0.19, "tensile_surface_stress_averaged_over_directions_N_per_m": 0.6, "outer_atoms_move_out_from_slab_middle_A": {"O": -0.2}}, "structure": {"cell": {"a": 11.859, "b": 6.515, "c": 5.451, "beta": 110.71}, "sites": [["Sr", "4i", 0.2798, 0, 0.8409], ["Hf", "2a", 0, 0, 0], ["Hf", "4h", 0, 0.2629, 0.5], ["O", "4i", 0.0961, 0, 0.4071], ["O", "4i", 0.3969, 0, 0.5445], ["O", "8j", 0.1027, 0.2169, 0.8912]], "relaxed_in": "r²SCAN", "starting_structure": "a calculated one from the Alexandria database", "slab": {"atoms": 39, "thickness_A": 16.9, "surface_cell": {"a": 5.45, "b": 6.77, "gamma": 108.1}}}, "ground_state": {"method": "r²SCAN", "program": "dft", "energy_above_hull_meV_per_atom": 69, "magnetic_order": "none"}, "notes_on_the_results": {"notes": ["The lowest of the face's empty states lies only 1.47 eV under the vacuum level, and so may reach well outside the face."]}, "run_times": {"this_property": ["The learned potential PET-OMat, first guess at the structure, which DFT may not use (13 atoms): 7 s on 4 vCPUs (Intel Xeon).", "The learned potential PET-OMat, screening and relaxations of candidate slabs, 3 runs (at most 128 atoms): from 46 s (1 face) to 5.0 min (16 faces) on 16 vCPUs (Intel Xeon), summing to 7.1 min.", "r²SCAN relaxation in a fixed cell, 2 runs (cell with vacuum, 5 steps): 55 s (26 atoms, 9 k-points) and 60 s (52 atoms, 6 k-points) on 4 vCPUs.", "r²SCAN relaxation in a fixed cell, 4 runs (cell with vacuum): from 12 s (26 atoms, 9 k-points, 5 steps) to 42 s (78 atoms, 6 k-points, 6 steps) on 16 vCPUs (AMD EPYC), summing to 93 s.", "r²SCAN single point, 8 runs: from 7 s (13 atoms, 60 k-points) to 79 s (52 atoms, 9 k-points, cell with vacuum) on 4 vCPUs, summing to 3.4 min.", "r²SCAN single point, 4 runs (cell with vacuum): from 14 s (39 atoms, 16 k-points) to 34 s (78 atoms, 9 k-points) on 16 vCPUs (AMD EPYC), summing to 80 s.", "r²SCAN single point with band energies, 3 runs (cell with vacuum): from 35 s (39 atoms, 16 k-points, bands at 22 k-points) to 77 s (78 atoms, 9 k-points, bands at 20 k-points) on 16 vCPUs (AMD EPYC), summing to 2.5 min.", "r²SCAN single point with band energies, 2 runs (13 atoms, bands at 1 k-point): 4 s (30 k-points) and 6 s (48 k-points) on 4 vCPUs (AMD EPYC).", "HSE06 single point with band energies (13 atoms, 30 k-points, bands at 5 k-points): 17 s on 16 vCPUs (AMD EPYC).", "HSE06 single point, 3 runs (cell with vacuum): from 25 s (26 atoms, 6 k-points) to 88 s (52 atoms, 4 k-points) on 16 vCPUs (AMD EPYC), summing to 2.3 min.", "Together these used 4.4 vCPU-hours.", "These runs were for 3 cuts of its faces together."]}}